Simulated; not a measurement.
{"formula": "RbMgHF2", "space_group": "P4/mmm", "property": "effective masses", "method": {"name": "r²SCAN without spin–orbit coupling or phonons, as the bare bands' conductivity masses, averaged over each edge's carriers at 300 K", "program": "The DFT code and BoltzTraP2 26.3.1", "known_error": "In our tests against HSE06 with spin–orbit coupling, r²SCAN's mean masses were 8% off for the electrons of 12 semiconductors and 13% off for the holes of nine, which were mostly too light."}, "notes": ["A carrier's mass is the harmonic mean over directions.", "The distance to the next band is the least at one k-point, among the states within 0.1 eV of the edge.", "The remaining notes are on the crystal's structure and ground state.", "The gap in r²SCAN is typically 20 to 30% too narrow, by our tests."], "structure": {"cell": {"a": 4.076, "c": 4.068}, "sites": [["Rb", "1a", 0, 0, 0], ["Mg", "1d", 0.5, 0.5, 0.5], ["H", "1c", 0.5, 0.5, 0], ["F", "2e", 0, 0.5, 0.5]], "relaxed_in": "r²SCAN", "starting_structure": "a calculated one from the Alexandria database"}, "values": {"electron_mass_mₑ": 0.84, "electron_masses_by_direction_mₑ": {"in the ab plane": 1.4, "along c": 0.47}, "electron_density_of_states_mass_mₑ": 0.95, "effective_density_of_conduction_states_at_300_K_per_cm3": 2.3e+19, "conduction_bottom_at": "Z", "distance_to_the_next_conduction_band_eV": 2.85, "hole_mass_mₑ": 2.3, "hole_masses_by_direction_mₑ": {"in the ab plane": 2.4, "along c": 2.2}, "hole_density_of_states_mass_mₑ": 6.3, "effective_density_of_valence_states_at_300_K_per_cm3": 4e+20, "valence_top_at": "R", "distance_to_the_next_valence_band_eV": 2.86}, "ground_state": {"method": "r²SCAN", "program": "dft", "energy_above_hull_meV_per_atom": 20, "magnetic_order": "none"}, "run_times": {"this_property": ["r²SCAN single point with band energies, 6 runs (5 atoms, 128 k-points): from 3 s (bands at 80 k-points) to 10 s (bands at 320 k-points) on 4 vCPUs, summing to 35 s.", "BoltzTraP2, band interpolation and Boltzmann transport (5 atoms, 2 bands, 601 irreducible k-points): 29 s on 4 vCPUs (AMD EPYC).", "Together these used 4.3 vCPU-minutes."]}}